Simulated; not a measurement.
{"formula": "Ca2Au5Ga3", "space_group": "Cmc2_1", "property": "Mössbauer parameters", "of": {"nucleus": "197Au"}, "method": {"name": "r²SCAN", "program": "dft", "known_error": "Those of linear gold(I) were 11 to 38% too small, and those of square-planar gold(III) up to 1.9 mm/s off, most of all where the measured one is near zero."}, "notes": ["Spin–orbit coupling is left out, which can move the gradients at and beside Au. In our tests it moved some heavy elements' by next to nothing, and Bi's in Bi₂Se₃ by over half.", "Where the asymmetry is near 1, the signs and Vzz's axis say little.", "The line was fitted to shifts from −1.47 to +2.45 mm/s, so one outside that range may be further off."], "caution": "Some of these results are doubtful; see the notes after them.", "values": {"sites": {"Au1": {"isomer_shift_mm_per_s": null, "quadrupole_splitting_mm_per_s": 2.14, "Vzz_1e21_V_per_m2": 19.4, "asymmetry": 0.48, "Vzz_axis": "at 74° to its shortest bond (to Ga)"}, "Au2": {"isomer_shift_mm_per_s": null, "quadrupole_splitting_mm_per_s": -0.39, "Vzz_1e21_V_per_m2": -3.24, "asymmetry": 0.94, "Vzz_axis": "at 34° to its shortest bond (to Ga)"}, "Au3": {"isomer_shift_mm_per_s": null, "quadrupole_splitting_mm_per_s": -0.56, "Vzz_1e21_V_per_m2": -5.2, "asymmetry": 0.31, "Vzz_axis": "at 35° to its shortest bond (to Ga)"}, "Au4": {"isomer_shift_mm_per_s": null, "quadrupole_splitting_mm_per_s": -0.88, "Vzz_1e21_V_per_m2": -8.1, "asymmetry": 0.38, "Vzz_axis": "at 83° to its shortest bond (to Ga)"}, "Au5": {"isomer_shift_mm_per_s": null, "quadrupole_splitting_mm_per_s": 0.81, "Vzz_1e21_V_per_m2": 7.63, "asymmetry": 0.15, "Vzz_axis": "towards a neighbouring Ga"}}}, "structure": {"cell": {"a": 4.529, "b": 24.383, "c": 7.151}, "sites": [["Ca", "4a", 0, 0.0207, 0], ["Ca", "4a", 0, 0.3228, 0.0514], ["Au", "4a", 0, 0.1023, 0.6975], ["Au", "4a", 0, 0.2084, 0.8612], ["Au", "4a", 0, 0.2101, 0.2779], ["Au", "4a", 0, 0.3803, 0.4697], ["Au", "4a", 0, 0.4468, 0.8029], ["Ga", "4a", 0, 0.1063, 0.3248], ["Ga", "4a", 0, 0.2767, 0.5711], ["Ga", "4a", 0, 0.4506, 0.1837]], "relaxed_in": "r²SCAN", "starting_structure": "a calculated one from the Alexandria database"}, "ground_state": {"method": "r²SCAN", "program": "dft", "energy_above_hull_meV_per_atom": 45, "magnetic_order": "none"}, "notes_on_the_results": {"notes": ["The parameters are for atoms at rest. Velocities are for the γ ray of 77.3 keV. The splitting has the sign of eQVzz, for the ground level's tabulated quadrupole moment Q of +547 mb (Stone, IAEA, INDC(NDS)-0833, 2021). A site's number counts its element's sites in the structure's order.", "At Au1 the isomer shift comes out as +4.63 mm/s.", "At Au2 the isomer shift comes out as +2.54 mm/s.", "At Au2, a coarser mesh of k-points changes the quadrupole splitting by 0.02 mm/s.", "At Au3 the isomer shift comes out as +4.12 mm/s.", "At Au4 the isomer shift comes out as +2.49 mm/s.", "At Au5 the isomer shift comes out as +4.18 mm/s.", "At Au5, a coarser mesh of k-points changes the quadrupole splitting by 0.04 mm/s.", "By Löwdin's projections in the DFT code, Au1's d orbitals hold 9.63 electrons, and dxy + dx²−y² − (dxz + dyz)/2 − dz² is 0.00, with z along the axis of Vzz; Au4's d orbitals hold 9.69 electrons, and dxy + dx²−y² − (dxz + dyz)/2 − dz² is −0.01, with z along the axis of Vzz; Au5's d orbitals hold 9.59 electrons, and dxy + dx²−y² − (dxz + dyz)/2 − dz² is −0.01, with z along the axis of Vzz. These counts move charge from anions to cations, so they compare only between sites with like neighbours, and to about 0.03 electron. A positive imbalance makes Vzz more positive, but uneven p orbitals, which aren't counted, often outweigh it.", "The isomer shift is against a source in Pt, from the density at the nucleus by a straight line that is fitted to the measured shifts of 12 sites. It misses those by nearly a fifth of their range, so the shift isn't given as a value."]}, "run_times": {"this_property": ["r²SCAN single point with electric field gradients (20 atoms, 480 k-points): 1.8 min on 16 vCPUs (Intel Xeon).", "r²SCAN single point with electric field gradients on a coarser k-mesh as a check (20 atoms, 288 k-points): 2.0 min on 4 vCPUs (Intel Xeon).", "r²SCAN single point (20 atoms, 288 k-points): 75 s on 16 vCPUs (Intel Xeon).", "Together these used 56 vCPU-minutes."]}}